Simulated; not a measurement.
{"formula": "MoCr10C3", "space_group": "Fm-3m", "property": "plasma frequency and Fermi velocity", "method": {"name": "r²SCAN", "program": "The DFT code and BoltzTraP2 26.3.1", "known_error": "In our tests on 28 metals, its plasma frequencies missed the measured ones by 13% in the median and were mostly too high, most of all in the magnets Fe and FeSn, at 1.7 and 2.6 times the measured."}, "notes": ["BoltzTraP2 interpolated the bands from 2457 irreducible k-points. The sums over the Fermi surface are at 300 K, without spin–orbit coupling, averaged over magnetic domains. The plasma frequency is Drude's, unscreened. All electrons are taken to have one mean free path λ, which isn't calculated. Correlations that make electrons heavier are left out.", "These are the figures of the magnetic order that is given, and can change much with that order.", "The remaining notes are on the crystal's structure and ground state.", "r²SCAN puts the magnetic metals Cr, Fe and Co too low in energy beside many of their compounds, so one that has been made can seem unstable, most of all where that element is among its competing phases.", "r²SCAN can give a metal moments that are too large, or that the real one lacks, and can choose the wrong order."], "caution": "The crystal's structure or ground state is in some doubt; see the notes after the results.", "structure": {"cell": {"a": 10.778}, "sites": [["Mo", "8c", 0.25, 0.25, 0.25], ["Cr", "32f", 0.3848, 0.3848, 0.3848], ["Cr", "48h", 0, 0.1707, 0.1707], ["C", "24e", 0.273, 0, 0]], "relaxed_in": "r²SCAN", "starting_structure": "a calculated one from the Alexandria database"}, "values": {"plasma_frequency_eV": 0.84, "rms_fermi_velocity_1e5_m_per_s": 0.81, "resistivity_times_mean_free_path_1e-16_ohm_m2": 62.0}, "ground_state": {"method": "r²SCAN", "program": "dft", "energy_above_hull_meV_per_atom": 125, "magnetic_order": "antiferromagnetic"}, "notes_on_the_results": {"notes": ["On their own k-mesh, these sums have 0.45 states per eV and atom at the Fermi level.", "The remaining notes are on the crystal's structure and ground state.", "A non-collinear magnetic order, of which none was calculated, is likely to be lower.", "In its magnetic order, a distortion strains the crystal by up to 0.3% and shifts atoms by up to 0.08 Å, which is averaged out in the structure that is given."]}, "run_times": {"this_property": ["r²SCAN single point with band energies, 17 runs (28 atoms, 7×7×7 k-mesh, spin-polarised): from 3.8 min (bands at 112 k-points) to 7.5 min (bands at 307 k-points) on 16 vCPUs, summing to 1.7 h.", "BoltzTraP2, band interpolation and Boltzmann transport, 4 runs (28 atoms, 22 bands): from 6 s (112 irreducible k-points) to 30 s (2,457 irreducible k-points) on 4 vCPUs (AMD EPYC), summing to 51 s.", "Together these used 27 vCPU-hours."]}}